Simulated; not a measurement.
{"formula": "C6H6AgClN4O4", "space_group": "P-1", "property": "Seebeck coefficient against doping and temperature", "of": {"carriers": "electrons"}, "method": {"name": "Boltzmann equation at a constant relaxation time, on r²SCAN's bands with spin–orbit coupling and without rVV10", "program": "The DFT code and BoltzTraP2 26.3.1", "known_error": "In our only tests with gaps over 1 eV in r²SCAN, on three oxides and TiCoSb, whose gaps reach 2.2 eV, it fell short of all 14 measured coefficients, typically by a third. Our checks add no k-points between the lines that a note describes, so a value can occasionally be off by several times what they show, above all where many bands cross near an edge, as in a supercell."}, "notes": ["Each mass is that of one parabolic band with as many electrons and the same conductivity or Seebeck coefficient.", "While one sign of carrier conducts, the coefficient depends on how the relaxation time changes with energy, and not on its length. The second set of values has scattering in proportion to the density of states, which in doped crystals missed measurements by more, nearly always falling short, and sometimes had the wrong sign.", "The highest power factor is sought among the dopings of 10¹⁷ to 10²¹ per cm³ that give the coefficient the carriers' own sign, and leave the Fermi level within 0.5 eV of the gap.", "Doping only moves the Fermi level in the static crystal's bands, which is crude at 10²¹ per cm³. Phonon drag and polarons are left out, and whether the crystal can be so doped or so heated isn't calculated.", "The remaining notes are on the crystal's structure and ground state.", "r²SCAN+rVV10 puts Cu's and Ag's filled d levels too high, so such a compound's gap is typically 0.6 to 1.1 eV too narrow, and can close."], "caution": "Some of these results are doubtful; see the notes after them.", "structure": {"cell": {"a": 6.6, "b": 7.621, "c": 9.976, "alpha": 82.27, "beta": 74.84, "gamma": 78.73}, "sites": [["Ag", "2i", 0.2459, 0.045, 0.252], ["C", "2i", 0.2373, 0.1036, 0.5588], ["C", "2i", 0.2399, 0.9888, 0.948], ["C", "2i", 0.26, 0.8299, 0.6662], ["C", "2i", 0.2491, 1.0081, 0.688], ["C", "2i", 0.2602, 0.0774, 0.8133], ["C", "2i", 0.2971, 0.2468, 0.8269], ["O", "2i", 0.0801, 0.4186, 0.3008], ["O", "2i", 0.1873, 0.7018, 0.2226], ["O", "2i", 0.344, 0.5069, 0.3875], ["O", "2i", 0.424, 0.4347, 0.1541], ["N", "2i", 0.2426, 0.9917, 0.4657], ["N", "2i", 0.2564, 0.8262, 0.5329], ["N", "2i", 0.261, 0.0963, 0.0365], ["N", "2i", 0.2952, 0.2527, 0.9611], ["H", "2i", 0.2107, 0.8542, 0.9852], ["H", "2i", 0.2257, 0.2461, 0.529], ["H", "2i", 0.2659, 0.7166, 0.4818], ["H", "2i", 0.2755, 0.7084, 0.7343], ["H", "2i", 0.3338, 0.3492, 1.0066], ["H", "2i", 0.3244, 0.3601, 0.7513], ["Cl", "2i", 0.2565, 0.5162, 0.2663]], "relaxed_in": "r²SCAN+rVV10", "starting_structure": "a measured one from the Crystallography Open Database"}, "values": {"net_doping_per_cm3": [1e+18, 1e+19, 1e+20, 1e+21], "seebeck_coefficient_microvolt_per_K": {"300 K": [-684, -485, -288, -97], "600 K": [-738, -540, -341, -141], "900 K": [-762, -563, -364, -162]}, "seebeck_coefficient_with_scattering_by_density_of_states_microvolt_per_K": {"300 K": [-660, -462, -270, -102], "600 K": [-725, -527, -329, -127], "900 K": [-748, -550, -351, -147]}, "seebeck_coefficient_by_axis_microvolt_per_K": {"best conducting": {"300 K": [-690, -491, -294, -101], "600 K": [-742, -544, -345, -144], "900 K": [-764, -565, -366, -164]}, "second": {"300 K": [-639, -441, -243, -40], "600 K": [-692, -493, -295, -98], "900 K": [-726, -528, -330, -133]}, "third": {"300 K": [-629, -431, -232, -40], "600 K": [-691, -493, -295, -109], "900 K": [-737, -539, -341, -152]}}, "conductivity_over_relaxation_time_1e18_per_ohm_m_s": {"300 K": [0.011, 0.11, 1.1, 9.8], "600 K": [0.0093, 0.093, 0.92, 8.5], "900 K": [0.0077, 0.077, 0.76, 6.9]}, "conductivity_over_relaxation_time_by_axis_1e18_per_ohm_m_s": {"best conducting": {"300 K": [0.029, 0.29, 2.9, 27], "600 K": [0.026, 0.26, 2.6, 24], "900 K": [0.022, 0.22, 2.2, 20]}, "second": {"300 K": [0.0029, 0.029, 0.27, 1.6], "600 K": [0.0017, 0.017, 0.16, 1.2], "900 K": [0.0012, 0.011, 0.11, 0.88]}, "third": {"300 K": [0.00079, 0.0079, 0.073, 0.38], "600 K": [0.00044, 0.0044, 0.042, 0.3], "900 K": [0.00031, 0.0031, 0.03, 0.24]}}, "fermi_level_above_the_conduction_band_bottom_eV": {"300 K": [-0.14, -0.08, -0.02, 0.07], "600 K": [-0.34, -0.22, -0.1, 0.05], "900 K": [-0.55, -0.37, -0.19, 0.01]}, "conductivity_mass_in_electron_masses": {"300 K": [2.6, 2.6, 2.6, 2.9], "600 K": [3.0, 3.0, 3.1, 3.3], "900 K": [3.6, 3.7, 3.7, 4.1]}, "seebeck_mass_in_electron_masses": {"300 K": [4.4, 4.4, 4.3, 3.5], "600 K": [3.3, 3.3, 3.3, 2.8], "900 K": [2.7, 2.7, 2.6, 2.3]}, "highest_power_factor_over_relaxation_time_1e10_W_per_m_K2_s": {"300 K": 12, "600 K": 18, "900 K": 19}, "doping_at_that_power_factor_per_cm3": {"300 K": 4e+20, "600 K": 6e+20, "900 K": 7e+20}, "seebeck_coefficient_at_that_power_factor_microvolt_per_K": {"300 K": -173, "600 K": -185, "900 K": -193}, "gap_of_these_bands_eV": 3.8}, "ground_state": {"method": "r²SCAN+rVV10", "program": "dft", "energy_above_hull_meV_per_atom": 611, "magnetic_order": "none"}, "notes_on_the_results": {"notes": ["The bands have a gap of 3.80 eV, against a gap of 3.81 eV without spin–orbit coupling.", "Within 0.3 eV of their bottom, the conduction bands have minima at the zone-boundary point k = (0, 0, 0.5) (one valley) and at the zone-boundary point k = (0.5, 0.5, 0.5) (one valley, 0.14 eV higher). Here k is in the reciprocal axes of the conventional cell. Valleys with a barrier of under 15 meV between them count as one. Where two bands cross, the interpolation can make the crossing look like a valley.", "The sums count the calculated bands' states within 1.2 eV of the band edges, with BoltzTraP2's limit on the Fermi function's argument (fd._FD_XMAX) set to 60. For the second set, our script finds the mean squared velocity at each energy in bins of 0.005 meV, on up to eight randomly shifted k-meshes.", "BoltzTraP2 interpolated the bands from 724 k-points that symmetry leaves distinct, and misses further points near the edges by about 1 meV. The crystal's lattice planes lie up to 9.6 Å apart, so each k-point near a band edge was put on a line of 12 across the zone, at right angles to those planes. As a check, the sums were repeated with lines of half as many, and with a Fourier series that is smoother from one line to the next, each time with other random shifts. That changes the given tables of Seebeck coefficients and conductivities by 3% or less, with a coefficient's size taken as at least 86 μV/K and at most 500.", "The values without an axis are for grains of all orientations side by side. In so low a symmetry the axes are the conductivity's principal ones, which are found anew at each doping and temperature. It can conduct under 5% as well along the second and along the third as it does at best, so the coefficient there is of little use.", "The remaining notes are on the crystal's structure and ground state.", "Its volume ends 7% smaller than in the measured structure from which it began. The calculation leaves out thermal and zero-point expansion."]}, "run_times": {"this_property": ["r²SCAN single point, 2 runs (44 atoms): 9 s (18 k-points) and 18 s (90 k-points) on 16 vCPUs (AMD EPYC).", "r²SCAN single point with band energies, 3 runs (44 atoms, 18 k-points): from 9 s (bands at 15 k-points) to 24 s (bands at 114 k-points) on 16 vCPUs (AMD EPYC), summing to 50 s.", "r²SCAN+SOC single point with band energies, 3 runs (44 atoms, 18 k-points): from 56 s (bands at 46 k-points) to 73 s (bands at 150 k-points) on 16 vCPUs, summing to 3.3 min.", "r²SCAN+SOC single point with band energies, 3 runs (44 atoms, 18 k-points): from 2.1 min (bands at 141 k-points) to 6.6 min (bands at 142 k-points) on 16 vCPUs (Intel Xeon), summing to 11 min.", "BoltzTraP2, band interpolation and Boltzmann transport, 3 runs (44 atoms, 13 bands): from 9 s to 12 s (both of those: 724 irreducible k-points) on 4 vCPUs (AMD EPYC), summing to 31 s.", "BoltzTraP2, band interpolation and search for valleys (44 atoms, 13 bands, 306 irreducible k-points): 2 s on 4 vCPUs (AMD EPYC).", "Together these used 4.1 vCPU-hours."]}}